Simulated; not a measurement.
{"series": "Quadrupole couplings: single H atoms in oxygen vacancies in amorphous In–Ga–Zn oxides with Ga:Zn = 1:2", "what_changes": "In's share of the cations, and the rate of cooling where the members' names differ in it", "about": "These values are gathered from the members' own records, and the series may have further members that aren't given here. A pair of members is compared in the methods that have both. The methods disagree on it if two put it in opposite orders, each by more than any stated margin, and it's otherwise too close to tell if one is within that margin. Signs are counted likewise. A percentage is null where the mean size is within the margin. Agreement between methods doesn't show that they're right.", "quantities": [{"quantity": "the mean over a film of the size of ²H's C_Q at an H on metal at charge +1, in MHz", "methods_and_checks": ["Plane-wave PAW DFT in VASP 6.6.1, with the potentials In_d, Ga_d_GW, Zn, O and H, at 450 eV, in a periodic amorphous cell of about 72 metal atoms, made self-consistent at the one k-point (¼, ¼, ¼). Each run begins with a rough one in PBEsol, which in a charged cell gives a BRMIX warning, as it starts from neutral atoms. Every run is a single point at a structure that r²SCAN relaxed in our DFT code, in a cell that a learned potential had quenched. A defect's structure is a minimum from a search about one site. It needn't be the lowest there, nor its charge the stable one. The cell has one defect for about 100 O, and a uniform background cancels any charge. Its O are matched to the perfect film's by the least movement, which also names any vacant site, and a distance from the defect is from the nearest of that site and its H. r²SCAN and LAK are meta-GGAs, and HSE06 is a screened hybrid. A quadrupole coupling, as NMR sees it, is C_Q = eQV_zz/h, where V_zz is the largest principal value in size of the electric field gradient at the nucleus, with the atoms at rest and no spin. η is that tensor's asymmetry, from 0 to 1, and near 1 the sign of C_Q means little. Q is 2.85783 for ²H, −25.58 for ¹⁷O, 772 for ¹¹⁵In, 107 for ⁷¹Ga and 122 for ⁶⁷Zn, in mb (Pyykkö, Mol. Phys. 116, 1328, 2018), the last good to 8%. The cores are frozen, so their polarisation is left out. The atoms described are any H, any hydroxyl's O, the nearest metal to any H on metal and, where electrons are trapped, the nearby metal or pair of metals whose spheres gain most s electrons in r²SCAN. Beside an H, those must also match the metals that hold the electrons in our DFT code. If that leaves no O or no metal, the most changed one is added, which is that within 4 Å whose 1s level the defect moves most, up or down. In, Ga and Zn count as bonded to O within 2.65, 2.35 and 2.5 Å, and to H within 2.45, 2.2 and 2.25, and H to O within 1.3. Against PySCF's r²SCAN with all electrons in 11 small molecules, the gradients at In, Ga and Zn were on average 10 to 12% too small with the usual potentials, and 2 to 4% with semicore ones, which free the next s and p shells. With either they were about 4% too small at O, and 3% too large at H. In four cells of amorphous InGaZnO₄, semicore potentials raised In's by 10%, Ga's by 9% and Zn's by 4%. No value here is corrected for that. In five defects' cells with the usual potentials, a cutoff of 600 eV or four k-points moved an element's in r²SCAN by under 1% on average. No larger cell was tried, and no second code has repeated a film. Against seven measured couplings of Zn, Ga and O in crystalline oxides and hydroxides, r²SCAN's median miss was 20%, which misses our bar of 15%, LAK's 20% and HSE06's 18%. r²SCAN's were 20 to 26% too small at three Ga, 43% at the one Zn, and up to 17% too large at three O. With semicore potentials, which we tried afterwards, its median miss was 18%. We found none at In or H, or in a film. Sites with no such form, which can be most of them, give no value. Two sites that lead to one form count once, and a quantity is over those that have it in all its methods. The methods share their atoms, so they can agree on a difference that is only the sample's scatter."], "members": [{"member": "In:Ga:Zn = 0:1:2, cooled at 30 K/ps", "note": "Over 21 values, with a standard error of about 0.003. In 7, the form leaves a lasting rearrangement of the film. In 1, the form lies over another that a wider search found at its site.", "r²SCAN": 0.065, "LAK": 0.068, "HSE06": 0.067}, {"member": "In:Ga:Zn = 1:3:6, cooled at 10 K/ps", "note": "Over 24 values, with a standard error of about 0.004. In 4, the form leaves a lasting rearrangement of the film.", "r²SCAN": 0.06, "LAK": 0.062, "HSE06": 0.062}, {"member": "In:Ga:Zn = 1:1:2, cooled at 30 K/ps", "note": "Over 24 values, with a standard error of about 0.003. In 4, the form lies over another that a wider search found at its site. In 5, the form leaves a lasting rearrangement of the film.", "r²SCAN": 0.055, "LAK": 0.057, "HSE06": 0.057}, {"member": "In:Ga:Zn = 2:1:2, cooled at 10 K/ps", "note": "Over 21 values, with a standard error of about 0.004. In 4, the form leaves a lasting rearrangement of the film. In 1, the form lies over another that a wider search found at its site.", "r²SCAN": 0.061, "LAK": 0.064, "HSE06": 0.063}, {"member": "In:Ga:Zn = 3:1:2, cooled at 10 K/ps", "note": "Over 21 values, with a standard error of about 0.003. In 3, the form leaves a lasting rearrangement of the film. In 1, the form lies over another that a wider search found at its site. In 1, the form relaxes to another structure in HSE06.", "r²SCAN": 0.049, "LAK": 0.051, "HSE06": 0.051}], "agreement": {"margin": 0.005, "all methods": {"on_each_member's_sign": {"agree": 5, "disagree": 0}, "on_each_pair's_order": {"agree": 6, "disagree": 0, "too_close_to_tell": 4}}, "LAK against r²SCAN": {"on_each_member's_sign": {"agree": 5, "disagree": 0}, "on_each_pair's_order": {"agree": 6, "disagree": 0, "too_close_to_tell": 4}, "mean_difference": 0.0024, "mean_absolute_difference_as_percent_of_the_mean_size": 4.1, "mean_absolute_difference_in_changes_between_members_as_percent_of_their_mean_size": 7.9}, "HSE06 against r²SCAN": {"on_each_member's_sign": {"agree": 5, "disagree": 0}, "on_each_pair's_order": {"agree": 6, "disagree": 0, "too_close_to_tell": 4}, "mean_difference": 0.002, "mean_absolute_difference_as_percent_of_the_mean_size": 3.4, "mean_absolute_difference_in_changes_between_members_as_percent_of_their_mean_size": 0.0}}}, {"quantity": "the mean over a film of the size of ²H's C_Q at an H on metal at charge −1 (with two electrons trapped on metals), in MHz", "methods_and_checks": ["Plane-wave PAW DFT in VASP 6.6.1, with the potentials In_d, Ga_d_GW, Zn, O and H, at 450 eV, in a periodic amorphous cell of about 72 metal atoms, made self-consistent at the one k-point (¼, ¼, ¼). Each run begins with a rough one in PBEsol, which in a charged cell gives a BRMIX warning, as it starts from neutral atoms. Every run is a single point at a structure that r²SCAN relaxed in our DFT code, in a cell that a learned potential had quenched. A defect's structure is a minimum from a search about one site. It needn't be the lowest there, nor its charge the stable one. The cell has one defect for about 100 O, and a uniform background cancels any charge. Its O are matched to the perfect film's by the least movement, which also names any vacant site, and a distance from the defect is from the nearest of that site and its H. r²SCAN and LAK are meta-GGAs, and HSE06 is a screened hybrid. A quadrupole coupling, as NMR sees it, is C_Q = eQV_zz/h, where V_zz is the largest principal value in size of the electric field gradient at the nucleus, with the atoms at rest and no spin. η is that tensor's asymmetry, from 0 to 1, and near 1 the sign of C_Q means little. Q is 2.85783 for ²H, −25.58 for ¹⁷O, 772 for ¹¹⁵In, 107 for ⁷¹Ga and 122 for ⁶⁷Zn, in mb (Pyykkö, Mol. Phys. 116, 1328, 2018), the last good to 8%. The cores are frozen, so their polarisation is left out. The atoms described are any H, any hydroxyl's O, the nearest metal to any H on metal and, where electrons are trapped, the nearby metal or pair of metals whose spheres gain most s electrons in r²SCAN. Beside an H, those must also match the metals that hold the electrons in our DFT code. If that leaves no O or no metal, the most changed one is added, which is that within 4 Å whose 1s level the defect moves most, up or down. In, Ga and Zn count as bonded to O within 2.65, 2.35 and 2.5 Å, and to H within 2.45, 2.2 and 2.25, and H to O within 1.3. Against PySCF's r²SCAN with all electrons in 11 small molecules, the gradients at In, Ga and Zn were on average 10 to 12% too small with the usual potentials, and 2 to 4% with semicore ones, which free the next s and p shells. With either they were about 4% too small at O, and 3% too large at H. In four cells of amorphous InGaZnO₄, semicore potentials raised In's by 10%, Ga's by 9% and Zn's by 4%. No value here is corrected for that. In five defects' cells with the usual potentials, a cutoff of 600 eV or four k-points moved an element's in r²SCAN by under 1% on average. No larger cell was tried, and no second code has repeated a film. Against seven measured couplings of Zn, Ga and O in crystalline oxides and hydroxides, r²SCAN's median miss was 20%, which misses our bar of 15%, LAK's 20% and HSE06's 18%. r²SCAN's were 20 to 26% too small at three Ga, 43% at the one Zn, and up to 17% too large at three O. With semicore potentials, which we tried afterwards, its median miss was 18%. We found none at In or H, or in a film. Sites with no such form, which can be most of them, give no value. Two sites that lead to one form count once, and a quantity is over those that have it in all its methods. The methods share their atoms, so they can agree on a difference that is only the sample's scatter."], "members": [{"member": "In:Ga:Zn = 0:1:2, cooled at 30 K/ps", "note": "Over 23 values, with a standard error of about 0.003. In 12, the form lies over another that a wider search found at its site. In 23, the form is of a sort that in HSE06 is almost never as stable as charge +1, except in Ga-rich films with no In. In 6, the form is shallow in r²SCAN, and may ionise in a larger cell. In 3, the form leaves a lasting rearrangement of the film.", "r²SCAN": 0.067, "LAK": 0.069, "HSE06": 0.069}, {"member": "In:Ga:Zn = 1:3:6, cooled at 10 K/ps", "note": "Over 31 values, with a standard error of about 0.003. In 2, the form leaves a lasting rearrangement of the film. In 31, the form is of a sort that in HSE06 is almost never as stable as charge +1, except in Ga-rich films with no In. In 14, the form is shallow in r²SCAN, and may ionise in a larger cell. In 16, the form lies over another that a wider search found at its site. In 1, the form relaxes to another structure in HSE06.", "r²SCAN": 0.064, "LAK": 0.066, "HSE06": 0.065}, {"member": "In:Ga:Zn = 1:1:2, cooled at 30 K/ps", "note": "Over 29 values, with a standard error of about 0.003. In 15, the form is shallow in r²SCAN, and may ionise in a larger cell. In 10, the form leaves a lasting rearrangement of the film. In 13, the form lies over another that a wider search found at its site. In 29, the form is of a sort that in HSE06 is almost never as stable as charge +1, except in Ga-rich films with no In.", "r²SCAN": 0.062, "LAK": 0.064, "HSE06": 0.064}, {"member": "In:Ga:Zn = 2:1:2, cooled at 10 K/ps", "note": "Over 25 values, with a standard error of about 0.004. In 25, the form is of a sort that in HSE06 is almost never as stable as charge +1, except in Ga-rich films with no In. In 18, the form is shallow in r²SCAN, and may ionise in a larger cell. In 5, the form leaves a lasting rearrangement of the film. In 12, the form lies over another that a wider search found at its site. In 1, the form relaxes to another structure in HSE06.", "r²SCAN": 0.062, "LAK": 0.064, "HSE06": 0.064}, {"member": "In:Ga:Zn = 3:1:2, cooled at 10 K/ps", "note": "Over 22 values, with a standard error of about 0.003. In 16, the form is shallow in r²SCAN, and may ionise in a larger cell. In 15, the form lies over another that a wider search found at its site. In 22, the form is of a sort that in HSE06 is almost never as stable as charge +1, except in Ga-rich films with no In. In 2, the form leaves a lasting rearrangement of the film. In 2, the form relaxes to another structure in HSE06.", "r²SCAN": 0.057, "LAK": 0.059, "HSE06": 0.059}], "agreement": {"margin": 0.005, "all methods": {"on_each_member's_sign": {"agree": 5, "disagree": 0}, "on_each_pair's_order": {"agree": 2, "disagree": 0, "too_close_to_tell": 8}}, "LAK against r²SCAN": {"on_each_member's_sign": {"agree": 5, "disagree": 0}, "on_each_pair's_order": {"agree": 2, "disagree": 0, "too_close_to_tell": 8}, "mean_difference": 0.002, "mean_absolute_difference_as_percent_of_the_mean_size": 3.2, "mean_absolute_difference_in_changes_between_members_as_percent_of_their_mean_size": null}, "HSE06 against r²SCAN": {"on_each_member's_sign": {"agree": 5, "disagree": 0}, "on_each_pair's_order": {"agree": 2, "disagree": 0, "too_close_to_tell": 8}, "mean_difference": 0.0018, "mean_absolute_difference_as_percent_of_the_mean_size": 2.9, "mean_absolute_difference_in_changes_between_members_as_percent_of_their_mean_size": null}}}, {"quantity": "the mean over a film of the size of ¹⁷O's C_Q at the most changed O within 4 Å at charge +1, in MHz", "methods_and_checks": ["Plane-wave PAW DFT in VASP 6.6.1, with the potentials In_d, Ga_d_GW, Zn, O and H, at 450 eV, in a periodic amorphous cell of about 72 metal atoms, made self-consistent at the one k-point (¼, ¼, ¼). Each run begins with a rough one in PBEsol, which in a charged cell gives a BRMIX warning, as it starts from neutral atoms. Every run is a single point at a structure that r²SCAN relaxed in our DFT code, in a cell that a learned potential had quenched. A defect's structure is a minimum from a search about one site. It needn't be the lowest there, nor its charge the stable one. The cell has one defect for about 100 O, and a uniform background cancels any charge. Its O are matched to the perfect film's by the least movement, which also names any vacant site, and a distance from the defect is from the nearest of that site and its H. r²SCAN and LAK are meta-GGAs, and HSE06 is a screened hybrid. A quadrupole coupling, as NMR sees it, is C_Q = eQV_zz/h, where V_zz is the largest principal value in size of the electric field gradient at the nucleus, with the atoms at rest and no spin. η is that tensor's asymmetry, from 0 to 1, and near 1 the sign of C_Q means little. Q is 2.85783 for ²H, −25.58 for ¹⁷O, 772 for ¹¹⁵In, 107 for ⁷¹Ga and 122 for ⁶⁷Zn, in mb (Pyykkö, Mol. Phys. 116, 1328, 2018), the last good to 8%. The cores are frozen, so their polarisation is left out. The atoms described are any H, any hydroxyl's O, the nearest metal to any H on metal and, where electrons are trapped, the nearby metal or pair of metals whose spheres gain most s electrons in r²SCAN. Beside an H, those must also match the metals that hold the electrons in our DFT code. If that leaves no O or no metal, the most changed one is added, which is that within 4 Å whose 1s level the defect moves most, up or down. In, Ga and Zn count as bonded to O within 2.65, 2.35 and 2.5 Å, and to H within 2.45, 2.2 and 2.25, and H to O within 1.3. Against PySCF's r²SCAN with all electrons in 11 small molecules, the gradients at In, Ga and Zn were on average 10 to 12% too small with the usual potentials, and 2 to 4% with semicore ones, which free the next s and p shells. With either they were about 4% too small at O, and 3% too large at H. In four cells of amorphous InGaZnO₄, semicore potentials raised In's by 10%, Ga's by 9% and Zn's by 4%. No value here is corrected for that. In five defects' cells with the usual potentials, a cutoff of 600 eV or four k-points moved an element's in r²SCAN by under 1% on average. No larger cell was tried, and no second code has repeated a film. Against seven measured couplings of Zn, Ga and O in crystalline oxides and hydroxides, r²SCAN's median miss was 20%, which misses our bar of 15%, LAK's 20% and HSE06's 18%. r²SCAN's were 20 to 26% too small at three Ga, 43% at the one Zn, and up to 17% too large at three O. With semicore potentials, which we tried afterwards, its median miss was 18%. We found none at In or H, or in a film. Sites with no such form, which can be most of them, give no value. Two sites that lead to one form count once, and a quantity is over those that have it in all its methods. The methods share their atoms, so they can agree on a difference that is only the sample's scatter."], "members": [{"member": "In:Ga:Zn = 0:1:2, cooled at 30 K/ps", "note": "Over 21 values, with a standard error of about 0.29. In 7, the form leaves a lasting rearrangement of the film. In 1, the form lies over another that a wider search found at its site.", "r²SCAN": 3.29, "LAK": 3.11, "HSE06": 3.4}, {"member": "In:Ga:Zn = 1:3:6, cooled at 10 K/ps", "note": "Over 24 values, with a standard error of about 0.27. In 4, the form leaves a lasting rearrangement of the film.", "r²SCAN": 3.82, "LAK": 3.59, "HSE06": 3.97}, {"member": "In:Ga:Zn = 1:1:2, cooled at 30 K/ps", "note": "Over 24 values, with a standard error of about 0.27. In 4, the form lies over another that a wider search found at its site. In 5, the form leaves a lasting rearrangement of the film.", "r²SCAN": 3.62, "LAK": 3.43, "HSE06": 3.75}, {"member": "In:Ga:Zn = 2:1:2, cooled at 10 K/ps", "note": "Over 21 values, with a standard error of about 0.27. In 4, the form leaves a lasting rearrangement of the film. In 1, the form lies over another that a wider search found at its site.", "r²SCAN": 3.41, "LAK": 3.21, "HSE06": 3.56}, {"member": "In:Ga:Zn = 3:1:2, cooled at 10 K/ps", "note": "Over 21 values, with a standard error of about 0.24. In 3, the form leaves a lasting rearrangement of the film. In 1, the form lies over another that a wider search found at its site. In 1, the form relaxes to another structure in HSE06.", "r²SCAN": 3.94, "LAK": 3.66, "HSE06": 4.13}], "agreement": {"margin": 0.41, "all methods": {"on_each_member's_sign": {"agree": 5, "disagree": 0}, "on_each_pair's_order": {"agree": 3, "disagree": 0, "too_close_to_tell": 7}}, "LAK against r²SCAN": {"on_each_member's_sign": {"agree": 5, "disagree": 0}, "on_each_pair's_order": {"agree": 3, "disagree": 0, "too_close_to_tell": 7}, "mean_difference": -0.216, "mean_absolute_difference_as_percent_of_the_mean_size": 6.0, "mean_absolute_difference_in_changes_between_members_as_percent_of_their_mean_size": null}, "HSE06 against r²SCAN": {"on_each_member's_sign": {"agree": 5, "disagree": 0}, "on_each_pair's_order": {"agree": 3, "disagree": 0, "too_close_to_tell": 7}, "mean_difference": 0.146, "mean_absolute_difference_as_percent_of_the_mean_size": 4.0, "mean_absolute_difference_in_changes_between_members_as_percent_of_their_mean_size": null}}}, {"quantity": "the mean over a film of the size of ¹⁷O's C_Q at the most changed O within 4 Å at charge −1 (with two electrons trapped on metals), in MHz", "methods_and_checks": ["Plane-wave PAW DFT in VASP 6.6.1, with the potentials In_d, Ga_d_GW, Zn, O and H, at 450 eV, in a periodic amorphous cell of about 72 metal atoms, made self-consistent at the one k-point (¼, ¼, ¼). Each run begins with a rough one in PBEsol, which in a charged cell gives a BRMIX warning, as it starts from neutral atoms. Every run is a single point at a structure that r²SCAN relaxed in our DFT code, in a cell that a learned potential had quenched. A defect's structure is a minimum from a search about one site. It needn't be the lowest there, nor its charge the stable one. The cell has one defect for about 100 O, and a uniform background cancels any charge. Its O are matched to the perfect film's by the least movement, which also names any vacant site, and a distance from the defect is from the nearest of that site and its H. r²SCAN and LAK are meta-GGAs, and HSE06 is a screened hybrid. A quadrupole coupling, as NMR sees it, is C_Q = eQV_zz/h, where V_zz is the largest principal value in size of the electric field gradient at the nucleus, with the atoms at rest and no spin. η is that tensor's asymmetry, from 0 to 1, and near 1 the sign of C_Q means little. Q is 2.85783 for ²H, −25.58 for ¹⁷O, 772 for ¹¹⁵In, 107 for ⁷¹Ga and 122 for ⁶⁷Zn, in mb (Pyykkö, Mol. Phys. 116, 1328, 2018), the last good to 8%. The cores are frozen, so their polarisation is left out. The atoms described are any H, any hydroxyl's O, the nearest metal to any H on metal and, where electrons are trapped, the nearby metal or pair of metals whose spheres gain most s electrons in r²SCAN. Beside an H, those must also match the metals that hold the electrons in our DFT code. If that leaves no O or no metal, the most changed one is added, which is that within 4 Å whose 1s level the defect moves most, up or down. In, Ga and Zn count as bonded to O within 2.65, 2.35 and 2.5 Å, and to H within 2.45, 2.2 and 2.25, and H to O within 1.3. Against PySCF's r²SCAN with all electrons in 11 small molecules, the gradients at In, Ga and Zn were on average 10 to 12% too small with the usual potentials, and 2 to 4% with semicore ones, which free the next s and p shells. With either they were about 4% too small at O, and 3% too large at H. In four cells of amorphous InGaZnO₄, semicore potentials raised In's by 10%, Ga's by 9% and Zn's by 4%. No value here is corrected for that. In five defects' cells with the usual potentials, a cutoff of 600 eV or four k-points moved an element's in r²SCAN by under 1% on average. No larger cell was tried, and no second code has repeated a film. Against seven measured couplings of Zn, Ga and O in crystalline oxides and hydroxides, r²SCAN's median miss was 20%, which misses our bar of 15%, LAK's 20% and HSE06's 18%. r²SCAN's were 20 to 26% too small at three Ga, 43% at the one Zn, and up to 17% too large at three O. With semicore potentials, which we tried afterwards, its median miss was 18%. We found none at In or H, or in a film. Sites with no such form, which can be most of them, give no value. Two sites that lead to one form count once, and a quantity is over those that have it in all its methods. The methods share their atoms, so they can agree on a difference that is only the sample's scatter."], "members": [{"member": "In:Ga:Zn = 0:1:2, cooled at 30 K/ps", "note": "Over 23 values, with a standard error of about 0.27. In 12, the form lies over another that a wider search found at its site. In 23, the form is of a sort that in HSE06 is almost never as stable as charge +1, except in Ga-rich films with no In. In 6, the form is shallow in r²SCAN, and may ionise in a larger cell. In 3, the form leaves a lasting rearrangement of the film.", "r²SCAN": 3.2, "LAK": 3.01, "HSE06": 3.32}, {"member": "In:Ga:Zn = 1:3:6, cooled at 10 K/ps", "note": "Over 31 values, with a standard error of about 0.26. In 2, the form leaves a lasting rearrangement of the film. In 31, the form is of a sort that in HSE06 is almost never as stable as charge +1, except in Ga-rich films with no In. In 14, the form is shallow in r²SCAN, and may ionise in a larger cell. In 16, the form lies over another that a wider search found at its site. In 1, the form relaxes to another structure in HSE06.", "r²SCAN": 3.44, "LAK": 3.23, "HSE06": 3.57}, {"member": "In:Ga:Zn = 1:1:2, cooled at 30 K/ps", "note": "Over 29 values, with a standard error of about 0.23. In 15, the form is shallow in r²SCAN, and may ionise in a larger cell. In 10, the form leaves a lasting rearrangement of the film. In 13, the form lies over another that a wider search found at its site. In 29, the form is of a sort that in HSE06 is almost never as stable as charge +1, except in Ga-rich films with no In.", "r²SCAN": 3.54, "LAK": 3.32, "HSE06": 3.69}, {"member": "In:Ga:Zn = 2:1:2, cooled at 10 K/ps", "note": "Over 25 values, with a standard error of about 0.23. In 25, the form is of a sort that in HSE06 is almost never as stable as charge +1, except in Ga-rich films with no In. In 18, the form is shallow in r²SCAN, and may ionise in a larger cell. In 5, the form leaves a lasting rearrangement of the film. In 12, the form lies over another that a wider search found at its site. In 1, the form relaxes to another structure in HSE06.", "r²SCAN": 3.49, "LAK": 3.28, "HSE06": 3.65}, {"member": "In:Ga:Zn = 3:1:2, cooled at 10 K/ps", "note": "Over 22 values, with a standard error of about 0.27. In 16, the form is shallow in r²SCAN, and may ionise in a larger cell. In 15, the form lies over another that a wider search found at its site. In 22, the form is of a sort that in HSE06 is almost never as stable as charge +1, except in Ga-rich films with no In. In 2, the form leaves a lasting rearrangement of the film. In 2, the form relaxes to another structure in HSE06.", "r²SCAN": 3.5, "LAK": 3.3, "HSE06": 3.69}], "agreement": {"margin": 0.39, "all methods": {"on_each_member's_sign": {"agree": 5, "disagree": 0}, "on_each_pair's_order": {"agree": 0, "disagree": 0}}, "LAK against r²SCAN": {"on_each_member's_sign": {"agree": 5, "disagree": 0}, "on_each_pair's_order": {"agree": 0, "disagree": 0}, "mean_difference": -0.206, "mean_absolute_difference_as_percent_of_the_mean_size": 6.0, "mean_absolute_difference_in_changes_between_members_as_percent_of_their_mean_size": null}, "HSE06 against r²SCAN": {"on_each_member's_sign": {"agree": 5, "disagree": 0}, "on_each_pair's_order": {"agree": 0, "disagree": 0}, "mean_difference": 0.15, "mean_absolute_difference_as_percent_of_the_mean_size": 4.4, "mean_absolute_difference_in_changes_between_members_as_percent_of_their_mean_size": null}}}, {"quantity": "the mean over a film of the size of ⁶⁷Zn's C_Q at a metal with a share of the trapped electrons at charge −1 (with two electrons trapped on metals), in MHz", "methods_and_checks": ["Plane-wave PAW DFT in VASP 6.6.1, with the potentials In_d, Ga_d_GW, Zn, O and H, at 450 eV, in a periodic amorphous cell of about 72 metal atoms, made self-consistent at the one k-point (¼, ¼, ¼). Each run begins with a rough one in PBEsol, which in a charged cell gives a BRMIX warning, as it starts from neutral atoms. Every run is a single point at a structure that r²SCAN relaxed in our DFT code, in a cell that a learned potential had quenched. A defect's structure is a minimum from a search about one site. It needn't be the lowest there, nor its charge the stable one. The cell has one defect for about 100 O, and a uniform background cancels any charge. Its O are matched to the perfect film's by the least movement, which also names any vacant site, and a distance from the defect is from the nearest of that site and its H. r²SCAN and LAK are meta-GGAs, and HSE06 is a screened hybrid. A quadrupole coupling, as NMR sees it, is C_Q = eQV_zz/h, where V_zz is the largest principal value in size of the electric field gradient at the nucleus, with the atoms at rest and no spin. η is that tensor's asymmetry, from 0 to 1, and near 1 the sign of C_Q means little. Q is 2.85783 for ²H, −25.58 for ¹⁷O, 772 for ¹¹⁵In, 107 for ⁷¹Ga and 122 for ⁶⁷Zn, in mb (Pyykkö, Mol. Phys. 116, 1328, 2018), the last good to 8%. The cores are frozen, so their polarisation is left out. The atoms described are any H, any hydroxyl's O, the nearest metal to any H on metal and, where electrons are trapped, the nearby metal or pair of metals whose spheres gain most s electrons in r²SCAN. Beside an H, those must also match the metals that hold the electrons in our DFT code. If that leaves no O or no metal, the most changed one is added, which is that within 4 Å whose 1s level the defect moves most, up or down. In, Ga and Zn count as bonded to O within 2.65, 2.35 and 2.5 Å, and to H within 2.45, 2.2 and 2.25, and H to O within 1.3. Against PySCF's r²SCAN with all electrons in 11 small molecules, the gradients at In, Ga and Zn were on average 10 to 12% too small with the usual potentials, and 2 to 4% with semicore ones, which free the next s and p shells. With either they were about 4% too small at O, and 3% too large at H. In four cells of amorphous InGaZnO₄, semicore potentials raised In's by 10%, Ga's by 9% and Zn's by 4%. No value here is corrected for that. In five defects' cells with the usual potentials, a cutoff of 600 eV or four k-points moved an element's in r²SCAN by under 1% on average. No larger cell was tried, and no second code has repeated a film. Against seven measured couplings of Zn, Ga and O in crystalline oxides and hydroxides, r²SCAN's median miss was 20%, which misses our bar of 15%, LAK's 20% and HSE06's 18%. r²SCAN's were 20 to 26% too small at three Ga, 43% at the one Zn, and up to 17% too large at three O. With semicore potentials, which we tried afterwards, its median miss was 18%. We found none at In or H, or in a film. Sites with no such form, which can be most of them, give no value. Two sites that lead to one form count once, and a quantity is over those that have it in all its methods. The methods share their atoms, so they can agree on a difference that is only the sample's scatter."], "members": [{"member": "In:Ga:Zn = 0:1:2, cooled at 30 K/ps", "note": "Over 25 values, with a standard error of about 1.8. In 16, the form lies over another that a wider search found at its site. In 25, the form is of a sort that in HSE06 is almost never as stable as charge +1, except in Ga-rich films with no In. In 2, the form leaves a lasting rearrangement of the film. In 6, the form is shallow in r²SCAN, and may ionise in a larger cell.", "r²SCAN": 24.6, "LAK": 25.3, "HSE06": 25.6}, {"member": "In:Ga:Zn = 1:3:6, cooled at 10 K/ps", "note": "Over 21 values, with a standard error of about 2.4. In 1, the form leaves a lasting rearrangement of the film. In 21, the form is of a sort that in HSE06 is almost never as stable as charge +1, except in Ga-rich films with no In. In 12, the form is shallow in r²SCAN, and may ionise in a larger cell. In 10, the form lies over another that a wider search found at its site.", "r²SCAN": 25.7, "LAK": 26.3, "HSE06": 26.6}, {"member": "In:Ga:Zn = 1:1:2, cooled at 30 K/ps", "note": "Over 14 values, with a standard error of about 2.4. In 9, the form is shallow in r²SCAN, and may ionise in a larger cell. In 8, the form lies over another that a wider search found at its site. In 14, the form is of a sort that in HSE06 is almost never as stable as charge +1, except in Ga-rich films with no In. In 6, the form leaves a lasting rearrangement of the film.", "r²SCAN": 22.8, "LAK": 23.5, "HSE06": 23.6}, {"member": "In:Ga:Zn = 2:1:2, cooled at 10 K/ps", "note": "Over 5 values, with a standard error of about 4.2. In 4, the form is shallow in r²SCAN, and may ionise in a larger cell. In 2, the form leaves a lasting rearrangement of the film. In 5, the form is of a sort that in HSE06 is almost never as stable as charge +1, except in Ga-rich films with no In. In 1, the form lies over another that a wider search found at its site.", "r²SCAN": 25.1, "LAK": 25.8, "HSE06": 26.0}], "agreement": {"margin": 6.0, "all methods": {"on_each_member's_sign": {"agree": 4, "disagree": 0}, "on_each_pair's_order": {"agree": 0, "disagree": 0, "too_close_to_tell": 6}}, "LAK against r²SCAN": {"on_each_member's_sign": {"agree": 4, "disagree": 0}, "on_each_pair's_order": {"agree": 0, "disagree": 0, "too_close_to_tell": 6}, "mean_difference": 0.675, "mean_absolute_difference_as_percent_of_the_mean_size": 2.7, "mean_absolute_difference_in_changes_between_members_as_percent_of_their_mean_size": null}, "HSE06 against r²SCAN": {"on_each_member's_sign": {"agree": 4, "disagree": 0}, "on_each_pair's_order": {"agree": 0, "disagree": 0, "too_close_to_tell": 6}, "mean_difference": 0.9, "mean_absolute_difference_as_percent_of_the_mean_size": 3.7, "mean_absolute_difference_in_changes_between_members_as_percent_of_their_mean_size": null}}}, {"quantity": "the mean over a film of the size of ⁶⁷Zn's C_Q at the nearest metal to an H on metal at charge +1, in MHz", "methods_and_checks": ["Plane-wave PAW DFT in VASP 6.6.1, with the potentials In_d, Ga_d_GW, Zn, O and H, at 450 eV, in a periodic amorphous cell of about 72 metal atoms, made self-consistent at the one k-point (¼, ¼, ¼). Each run begins with a rough one in PBEsol, which in a charged cell gives a BRMIX warning, as it starts from neutral atoms. Every run is a single point at a structure that r²SCAN relaxed in our DFT code, in a cell that a learned potential had quenched. A defect's structure is a minimum from a search about one site. It needn't be the lowest there, nor its charge the stable one. The cell has one defect for about 100 O, and a uniform background cancels any charge. Its O are matched to the perfect film's by the least movement, which also names any vacant site, and a distance from the defect is from the nearest of that site and its H. r²SCAN and LAK are meta-GGAs, and HSE06 is a screened hybrid. A quadrupole coupling, as NMR sees it, is C_Q = eQV_zz/h, where V_zz is the largest principal value in size of the electric field gradient at the nucleus, with the atoms at rest and no spin. η is that tensor's asymmetry, from 0 to 1, and near 1 the sign of C_Q means little. Q is 2.85783 for ²H, −25.58 for ¹⁷O, 772 for ¹¹⁵In, 107 for ⁷¹Ga and 122 for ⁶⁷Zn, in mb (Pyykkö, Mol. Phys. 116, 1328, 2018), the last good to 8%. The cores are frozen, so their polarisation is left out. The atoms described are any H, any hydroxyl's O, the nearest metal to any H on metal and, where electrons are trapped, the nearby metal or pair of metals whose spheres gain most s electrons in r²SCAN. Beside an H, those must also match the metals that hold the electrons in our DFT code. If that leaves no O or no metal, the most changed one is added, which is that within 4 Å whose 1s level the defect moves most, up or down. In, Ga and Zn count as bonded to O within 2.65, 2.35 and 2.5 Å, and to H within 2.45, 2.2 and 2.25, and H to O within 1.3. Against PySCF's r²SCAN with all electrons in 11 small molecules, the gradients at In, Ga and Zn were on average 10 to 12% too small with the usual potentials, and 2 to 4% with semicore ones, which free the next s and p shells. With either they were about 4% too small at O, and 3% too large at H. In four cells of amorphous InGaZnO₄, semicore potentials raised In's by 10%, Ga's by 9% and Zn's by 4%. No value here is corrected for that. In five defects' cells with the usual potentials, a cutoff of 600 eV or four k-points moved an element's in r²SCAN by under 1% on average. No larger cell was tried, and no second code has repeated a film. Against seven measured couplings of Zn, Ga and O in crystalline oxides and hydroxides, r²SCAN's median miss was 20%, which misses our bar of 15%, LAK's 20% and HSE06's 18%. r²SCAN's were 20 to 26% too small at three Ga, 43% at the one Zn, and up to 17% too large at three O. With semicore potentials, which we tried afterwards, its median miss was 18%. We found none at In or H, or in a film. Sites with no such form, which can be most of them, give no value. Two sites that lead to one form count once, and a quantity is over those that have it in all its methods. The methods share their atoms, so they can agree on a difference that is only the sample's scatter."], "members": [{"member": "In:Ga:Zn = 0:1:2, cooled at 30 K/ps", "note": "Over 5 values, with a standard error of about 1.4. In 2, the form leaves a lasting rearrangement of the film. In 1, the form lies over another that a wider search found at its site.", "r²SCAN": 17.4, "LAK": 17.8, "HSE06": 18.0}, {"member": "In:Ga:Zn = 1:3:6, cooled at 10 K/ps", "note": "Over 9 values, with a standard error of about 4.7. In 1, the form leaves a lasting rearrangement of the film.", "r²SCAN": 24.7, "LAK": 25.1, "HSE06": 25.5}, {"member": "In:Ga:Zn = 1:1:2, cooled at 30 K/ps", "note": "Over 12 values, with a standard error of about 2.1. In 3, the form lies over another that a wider search found at its site. In 1, the form leaves a lasting rearrangement of the film.", "r²SCAN": 23.0, "LAK": 23.3, "HSE06": 23.9}, {"member": "In:Ga:Zn = 2:1:2, cooled at 10 K/ps", "note": "Over 8 values, with a standard error of about 1.5. In 2, the form leaves a lasting rearrangement of the film. In 1, the form lies over another that a wider search found at its site.", "r²SCAN": 21.3, "HSE06": 21.9}, {"member": "In:Ga:Zn = 3:1:2, cooled at 10 K/ps", "note": "Over 9 values, with a standard error of about 2.6. In 1, the form leaves a lasting rearrangement of the film.", "r²SCAN": 18.5, "LAK": 18.8, "HSE06": 18.8}]}, {"quantity": "the mean over a film of the size of ⁶⁷Zn's C_Q at the nearest metal to an H on metal at charge −1 (with two electrons trapped on metals), in MHz", "methods_and_checks": ["Plane-wave PAW DFT in VASP 6.6.1, with the potentials In_d, Ga_d_GW, Zn, O and H, at 450 eV, in a periodic amorphous cell of about 72 metal atoms, made self-consistent at the one k-point (¼, ¼, ¼). Each run begins with a rough one in PBEsol, which in a charged cell gives a BRMIX warning, as it starts from neutral atoms. Every run is a single point at a structure that r²SCAN relaxed in our DFT code, in a cell that a learned potential had quenched. A defect's structure is a minimum from a search about one site. It needn't be the lowest there, nor its charge the stable one. The cell has one defect for about 100 O, and a uniform background cancels any charge. Its O are matched to the perfect film's by the least movement, which also names any vacant site, and a distance from the defect is from the nearest of that site and its H. r²SCAN and LAK are meta-GGAs, and HSE06 is a screened hybrid. A quadrupole coupling, as NMR sees it, is C_Q = eQV_zz/h, where V_zz is the largest principal value in size of the electric field gradient at the nucleus, with the atoms at rest and no spin. η is that tensor's asymmetry, from 0 to 1, and near 1 the sign of C_Q means little. Q is 2.85783 for ²H, −25.58 for ¹⁷O, 772 for ¹¹⁵In, 107 for ⁷¹Ga and 122 for ⁶⁷Zn, in mb (Pyykkö, Mol. Phys. 116, 1328, 2018), the last good to 8%. The cores are frozen, so their polarisation is left out. The atoms described are any H, any hydroxyl's O, the nearest metal to any H on metal and, where electrons are trapped, the nearby metal or pair of metals whose spheres gain most s electrons in r²SCAN. Beside an H, those must also match the metals that hold the electrons in our DFT code. If that leaves no O or no metal, the most changed one is added, which is that within 4 Å whose 1s level the defect moves most, up or down. In, Ga and Zn count as bonded to O within 2.65, 2.35 and 2.5 Å, and to H within 2.45, 2.2 and 2.25, and H to O within 1.3. Against PySCF's r²SCAN with all electrons in 11 small molecules, the gradients at In, Ga and Zn were on average 10 to 12% too small with the usual potentials, and 2 to 4% with semicore ones, which free the next s and p shells. With either they were about 4% too small at O, and 3% too large at H. In four cells of amorphous InGaZnO₄, semicore potentials raised In's by 10%, Ga's by 9% and Zn's by 4%. No value here is corrected for that. In five defects' cells with the usual potentials, a cutoff of 600 eV or four k-points moved an element's in r²SCAN by under 1% on average. No larger cell was tried, and no second code has repeated a film. Against seven measured couplings of Zn, Ga and O in crystalline oxides and hydroxides, r²SCAN's median miss was 20%, which misses our bar of 15%, LAK's 20% and HSE06's 18%. r²SCAN's were 20 to 26% too small at three Ga, 43% at the one Zn, and up to 17% too large at three O. With semicore potentials, which we tried afterwards, its median miss was 18%. We found none at In or H, or in a film. Sites with no such form, which can be most of them, give no value. Two sites that lead to one form count once, and a quantity is over those that have it in all its methods. The methods share their atoms, so they can agree on a difference that is only the sample's scatter."], "members": [{"member": "In:Ga:Zn = 0:1:2, cooled at 30 K/ps", "note": "Over 13 values, with a standard error of about 3.7. In 4, the form is shallow in r²SCAN, and may ionise in a larger cell. In 13, the form is of a sort that in HSE06 is almost never as stable as charge +1, except in Ga-rich films with no In. In 7, the form lies over another that a wider search found at its site. In 2, the form leaves a lasting rearrangement of the film.", "r²SCAN": 25.3, "LAK": 25.6, "HSE06": 25.9}, {"member": "In:Ga:Zn = 1:3:6, cooled at 10 K/ps", "note": "Over 16 values, with a standard error of about 2.4. In 1, the form leaves a lasting rearrangement of the film. In 16, the form is of a sort that in HSE06 is almost never as stable as charge +1, except in Ga-rich films with no In. In 6, the form is shallow in r²SCAN, and may ionise in a larger cell. In 8, the form lies over another that a wider search found at its site.", "r²SCAN": 20.5, "LAK": 20.9, "HSE06": 21.0}, {"member": "In:Ga:Zn = 1:1:2, cooled at 30 K/ps", "note": "Over 18 values, with a standard error of about 1.3. In 18, the form is of a sort that in HSE06 is almost never as stable as charge +1, except in Ga-rich films with no In. In 8, the form is shallow in r²SCAN, and may ionise in a larger cell. In 6, the form leaves a lasting rearrangement of the film. In 6, the form lies over another that a wider search found at its site.", "r²SCAN": 20.5, "LAK": 20.9, "HSE06": 21.3}, {"member": "In:Ga:Zn = 2:1:2, cooled at 10 K/ps", "note": "Over 7 values, with a standard error of about 3.6. In 7, the form is of a sort that in HSE06 is almost never as stable as charge +1, except in Ga-rich films with no In. In 3, the form lies over another that a wider search found at its site. In 3, the form is shallow in r²SCAN, and may ionise in a larger cell.", "r²SCAN": 24.2, "LAK": 24.6, "HSE06": 24.8}, {"member": "In:Ga:Zn = 3:1:2, cooled at 10 K/ps", "note": "Over 9 values, with a standard error of about 2.0. In 6, the form is shallow in r²SCAN, and may ionise in a larger cell. In 8, the form lies over another that a wider search found at its site. In 9, the form is of a sort that in HSE06 is almost never as stable as charge +1, except in Ga-rich films with no In.", "r²SCAN": 19.8, "LAK": 20.2, "HSE06": 20.4}], "agreement": {"margin": 5.2, "all methods": {"on_each_member's_sign": {"agree": 5, "disagree": 0}, "on_each_pair's_order": {"agree": 1, "disagree": 0, "too_close_to_tell": 9}}, "LAK against r²SCAN": {"on_each_member's_sign": {"agree": 5, "disagree": 0}, "on_each_pair's_order": {"agree": 1, "disagree": 0, "too_close_to_tell": 9}, "mean_difference": 0.38, "mean_absolute_difference_as_percent_of_the_mean_size": 1.7, "mean_absolute_difference_in_changes_between_members_as_percent_of_their_mean_size": null}, "HSE06 against r²SCAN": {"on_each_member's_sign": {"agree": 5, "disagree": 0}, "on_each_pair's_order": {"agree": 1, "disagree": 0, "too_close_to_tell": 9}, "mean_difference": 0.62, "mean_absolute_difference_as_percent_of_the_mean_size": 2.8, "mean_absolute_difference_in_changes_between_members_as_percent_of_their_mean_size": null}}}, {"quantity": "the mean over a film of the size of ⁷¹Ga's C_Q at a metal with a share of the trapped electrons at charge −1 (with two electrons trapped on metals), in MHz", "methods_and_checks": ["Plane-wave PAW DFT in VASP 6.6.1, with the potentials In_d, Ga_d_GW, Zn, O and H, at 450 eV, in a periodic amorphous cell of about 72 metal atoms, made self-consistent at the one k-point (¼, ¼, ¼). Each run begins with a rough one in PBEsol, which in a charged cell gives a BRMIX warning, as it starts from neutral atoms. Every run is a single point at a structure that r²SCAN relaxed in our DFT code, in a cell that a learned potential had quenched. A defect's structure is a minimum from a search about one site. It needn't be the lowest there, nor its charge the stable one. The cell has one defect for about 100 O, and a uniform background cancels any charge. Its O are matched to the perfect film's by the least movement, which also names any vacant site, and a distance from the defect is from the nearest of that site and its H. r²SCAN and LAK are meta-GGAs, and HSE06 is a screened hybrid. A quadrupole coupling, as NMR sees it, is C_Q = eQV_zz/h, where V_zz is the largest principal value in size of the electric field gradient at the nucleus, with the atoms at rest and no spin. η is that tensor's asymmetry, from 0 to 1, and near 1 the sign of C_Q means little. Q is 2.85783 for ²H, −25.58 for ¹⁷O, 772 for ¹¹⁵In, 107 for ⁷¹Ga and 122 for ⁶⁷Zn, in mb (Pyykkö, Mol. Phys. 116, 1328, 2018), the last good to 8%. The cores are frozen, so their polarisation is left out. The atoms described are any H, any hydroxyl's O, the nearest metal to any H on metal and, where electrons are trapped, the nearby metal or pair of metals whose spheres gain most s electrons in r²SCAN. Beside an H, those must also match the metals that hold the electrons in our DFT code. If that leaves no O or no metal, the most changed one is added, which is that within 4 Å whose 1s level the defect moves most, up or down. In, Ga and Zn count as bonded to O within 2.65, 2.35 and 2.5 Å, and to H within 2.45, 2.2 and 2.25, and H to O within 1.3. Against PySCF's r²SCAN with all electrons in 11 small molecules, the gradients at In, Ga and Zn were on average 10 to 12% too small with the usual potentials, and 2 to 4% with semicore ones, which free the next s and p shells. With either they were about 4% too small at O, and 3% too large at H. In four cells of amorphous InGaZnO₄, semicore potentials raised In's by 10%, Ga's by 9% and Zn's by 4%. No value here is corrected for that. In five defects' cells with the usual potentials, a cutoff of 600 eV or four k-points moved an element's in r²SCAN by under 1% on average. No larger cell was tried, and no second code has repeated a film. Against seven measured couplings of Zn, Ga and O in crystalline oxides and hydroxides, r²SCAN's median miss was 20%, which misses our bar of 15%, LAK's 20% and HSE06's 18%. r²SCAN's were 20 to 26% too small at three Ga, 43% at the one Zn, and up to 17% too large at three O. With semicore potentials, which we tried afterwards, its median miss was 18%. We found none at In or H, or in a film. Sites with no such form, which can be most of them, give no value. Two sites that lead to one form count once, and a quantity is over those that have it in all its methods. The methods share their atoms, so they can agree on a difference that is only the sample's scatter."], "members": [{"member": "In:Ga:Zn = 0:1:2, cooled at 30 K/ps", "note": "Over 18 values, with a standard error of about 1.8. In 7, the form lies over another that a wider search found at its site. In 18, the form is of a sort that in HSE06 is almost never as stable as charge +1, except in Ga-rich films with no In. In 4, the form is shallow in r²SCAN, and may ionise in a larger cell. In 3, the form leaves a lasting rearrangement of the film.", "r²SCAN": 25.9, "LAK": 27.1, "HSE06": 27.1}, {"member": "In:Ga:Zn = 1:3:6, cooled at 10 K/ps", "note": "Over 23 values, with a standard error of about 1.2. In 7, the form is shallow in r²SCAN, and may ionise in a larger cell. In 14, the form lies over another that a wider search found at its site. In 23, the form is of a sort that in HSE06 is almost never as stable as charge +1, except in Ga-rich films with no In. In 1, the form leaves a lasting rearrangement of the film. In 1, the form relaxes to another structure in HSE06.", "r²SCAN": 19.7, "LAK": 20.9, "HSE06": 20.8}, {"member": "In:Ga:Zn = 1:1:2, cooled at 30 K/ps", "note": "Over 12 values, with a standard error of about 1.7. In 4, the form is shallow in r²SCAN, and may ionise in a larger cell. In 2, the form leaves a lasting rearrangement of the film. In 4, the form lies over another that a wider search found at its site. In 12, the form is of a sort that in HSE06 is almost never as stable as charge +1, except in Ga-rich films with no In.", "r²SCAN": 22.5, "LAK": 23.7, "HSE06": 23.6}, {"member": "In:Ga:Zn = 2:1:2, cooled at 10 K/ps", "note": "Over 8 values, with a standard error of about 1.6. In 8, the form is of a sort that in HSE06 is almost never as stable as charge +1, except in Ga-rich films with no In. In 7, the form is shallow in r²SCAN, and may ionise in a larger cell. In 2, the form leaves a lasting rearrangement of the film. In 5, the form lies over another that a wider search found at its site. In 1, the form relaxes to another structure in HSE06.", "r²SCAN": 24.0, "LAK": 25.5, "HSE06": 25.1}, {"member": "In:Ga:Zn = 3:1:2, cooled at 10 K/ps", "note": "Over 6 values, with a standard error of about 1.3. In 4, the form is shallow in r²SCAN, and may ionise in a larger cell. In 4, the form lies over another that a wider search found at its site. In 6, the form is of a sort that in HSE06 is almost never as stable as charge +1, except in Ga-rich films with no In. In 1, the form relaxes to another structure in HSE06.", "r²SCAN": 17.3, "LAK": 18.8, "HSE06": 18.3}], "agreement": {"margin": 2.6, "all methods": {"on_each_member's_sign": {"agree": 5, "disagree": 0}, "on_each_pair's_order": {"agree": 7, "disagree": 0, "too_close_to_tell": 3}}, "LAK against r²SCAN": {"on_each_member's_sign": {"agree": 5, "disagree": 0}, "on_each_pair's_order": {"agree": 7, "disagree": 0, "too_close_to_tell": 3}, "mean_difference": 1.32, "mean_absolute_difference_as_percent_of_the_mean_size": 6.0, "mean_absolute_difference_in_changes_between_members_as_percent_of_their_mean_size": 4.2}, "HSE06 against r²SCAN": {"on_each_member's_sign": {"agree": 5, "disagree": 0}, "on_each_pair's_order": {"agree": 7, "disagree": 0, "too_close_to_tell": 3}, "mean_difference": 1.1, "mean_absolute_difference_as_percent_of_the_mean_size": 5.0, "mean_absolute_difference_in_changes_between_members_as_percent_of_their_mean_size": 1.9}}}, {"quantity": "the mean over a film of the size of ⁷¹Ga's C_Q at the nearest metal to an H on metal at charge +1, in MHz", "methods_and_checks": ["Plane-wave PAW DFT in VASP 6.6.1, with the potentials In_d, Ga_d_GW, Zn, O and H, at 450 eV, in a periodic amorphous cell of about 72 metal atoms, made self-consistent at the one k-point (¼, ¼, ¼). Each run begins with a rough one in PBEsol, which in a charged cell gives a BRMIX warning, as it starts from neutral atoms. Every run is a single point at a structure that r²SCAN relaxed in our DFT code, in a cell that a learned potential had quenched. A defect's structure is a minimum from a search about one site. It needn't be the lowest there, nor its charge the stable one. The cell has one defect for about 100 O, and a uniform background cancels any charge. Its O are matched to the perfect film's by the least movement, which also names any vacant site, and a distance from the defect is from the nearest of that site and its H. r²SCAN and LAK are meta-GGAs, and HSE06 is a screened hybrid. A quadrupole coupling, as NMR sees it, is C_Q = eQV_zz/h, where V_zz is the largest principal value in size of the electric field gradient at the nucleus, with the atoms at rest and no spin. η is that tensor's asymmetry, from 0 to 1, and near 1 the sign of C_Q means little. Q is 2.85783 for ²H, −25.58 for ¹⁷O, 772 for ¹¹⁵In, 107 for ⁷¹Ga and 122 for ⁶⁷Zn, in mb (Pyykkö, Mol. Phys. 116, 1328, 2018), the last good to 8%. The cores are frozen, so their polarisation is left out. The atoms described are any H, any hydroxyl's O, the nearest metal to any H on metal and, where electrons are trapped, the nearby metal or pair of metals whose spheres gain most s electrons in r²SCAN. Beside an H, those must also match the metals that hold the electrons in our DFT code. If that leaves no O or no metal, the most changed one is added, which is that within 4 Å whose 1s level the defect moves most, up or down. In, Ga and Zn count as bonded to O within 2.65, 2.35 and 2.5 Å, and to H within 2.45, 2.2 and 2.25, and H to O within 1.3. Against PySCF's r²SCAN with all electrons in 11 small molecules, the gradients at In, Ga and Zn were on average 10 to 12% too small with the usual potentials, and 2 to 4% with semicore ones, which free the next s and p shells. With either they were about 4% too small at O, and 3% too large at H. In four cells of amorphous InGaZnO₄, semicore potentials raised In's by 10%, Ga's by 9% and Zn's by 4%. No value here is corrected for that. In five defects' cells with the usual potentials, a cutoff of 600 eV or four k-points moved an element's in r²SCAN by under 1% on average. No larger cell was tried, and no second code has repeated a film. Against seven measured couplings of Zn, Ga and O in crystalline oxides and hydroxides, r²SCAN's median miss was 20%, which misses our bar of 15%, LAK's 20% and HSE06's 18%. r²SCAN's were 20 to 26% too small at three Ga, 43% at the one Zn, and up to 17% too large at three O. With semicore potentials, which we tried afterwards, its median miss was 18%. We found none at In or H, or in a film. Sites with no such form, which can be most of them, give no value. Two sites that lead to one form count once, and a quantity is over those that have it in all its methods. The methods share their atoms, so they can agree on a difference that is only the sample's scatter."], "members": [{"member": "In:Ga:Zn = 0:1:2, cooled at 30 K/ps", "note": "Over 16 values, with a standard error of about 1.9. In 5, the form leaves a lasting rearrangement of the film.", "r²SCAN": 17.1, "LAK": 17.1, "HSE06": 17.7}, {"member": "In:Ga:Zn = 1:3:6, cooled at 10 K/ps", "note": "Over 13 values, with a standard error of about 1.8. In 2, the form leaves a lasting rearrangement of the film.", "r²SCAN": 16.2, "LAK": 16.1, "HSE06": 16.7}, {"member": "In:Ga:Zn = 1:1:2, cooled at 30 K/ps", "note": "Over 9 values, with a standard error of about 1.3. In 1, the form lies over another that a wider search found at its site. In 2, the form leaves a lasting rearrangement of the film.", "r²SCAN": 12.7, "LAK": 12.6, "HSE06": 13.3}, {"member": "In:Ga:Zn = 2:1:2, cooled at 10 K/ps", "note": "Over 9 values, with a standard error of about 2.3. In 1, the form leaves a lasting rearrangement of the film.", "r²SCAN": 15.3, "LAK": 15.3, "HSE06": 15.8}], "agreement": {"margin": 3.3, "all methods": {"on_each_member's_sign": {"agree": 4, "disagree": 0}, "on_each_pair's_order": {"agree": 2, "disagree": 0, "too_close_to_tell": 4}}, "LAK against r²SCAN": {"on_each_member's_sign": {"agree": 4, "disagree": 0}, "on_each_pair's_order": {"agree": 2, "disagree": 0, "too_close_to_tell": 4}, "mean_difference": -0.05, "mean_absolute_difference_as_percent_of_the_mean_size": 0.3, "mean_absolute_difference_in_changes_between_members_as_percent_of_their_mean_size": null}, "HSE06 against r²SCAN": {"on_each_member's_sign": {"agree": 4, "disagree": 0}, "on_each_pair's_order": {"agree": 2, "disagree": 0, "too_close_to_tell": 4}, "mean_difference": 0.55, "mean_absolute_difference_as_percent_of_the_mean_size": 3.6, "mean_absolute_difference_in_changes_between_members_as_percent_of_their_mean_size": null}}}, {"quantity": "the mean over a film of the size of ⁷¹Ga's C_Q at the nearest metal to an H on metal at charge −1 (with two electrons trapped on metals), in MHz", "methods_and_checks": ["Plane-wave PAW DFT in VASP 6.6.1, with the potentials In_d, Ga_d_GW, Zn, O and H, at 450 eV, in a periodic amorphous cell of about 72 metal atoms, made self-consistent at the one k-point (¼, ¼, ¼). Each run begins with a rough one in PBEsol, which in a charged cell gives a BRMIX warning, as it starts from neutral atoms. Every run is a single point at a structure that r²SCAN relaxed in our DFT code, in a cell that a learned potential had quenched. A defect's structure is a minimum from a search about one site. It needn't be the lowest there, nor its charge the stable one. The cell has one defect for about 100 O, and a uniform background cancels any charge. Its O are matched to the perfect film's by the least movement, which also names any vacant site, and a distance from the defect is from the nearest of that site and its H. r²SCAN and LAK are meta-GGAs, and HSE06 is a screened hybrid. A quadrupole coupling, as NMR sees it, is C_Q = eQV_zz/h, where V_zz is the largest principal value in size of the electric field gradient at the nucleus, with the atoms at rest and no spin. η is that tensor's asymmetry, from 0 to 1, and near 1 the sign of C_Q means little. Q is 2.85783 for ²H, −25.58 for ¹⁷O, 772 for ¹¹⁵In, 107 for ⁷¹Ga and 122 for ⁶⁷Zn, in mb (Pyykkö, Mol. Phys. 116, 1328, 2018), the last good to 8%. The cores are frozen, so their polarisation is left out. The atoms described are any H, any hydroxyl's O, the nearest metal to any H on metal and, where electrons are trapped, the nearby metal or pair of metals whose spheres gain most s electrons in r²SCAN. Beside an H, those must also match the metals that hold the electrons in our DFT code. If that leaves no O or no metal, the most changed one is added, which is that within 4 Å whose 1s level the defect moves most, up or down. In, Ga and Zn count as bonded to O within 2.65, 2.35 and 2.5 Å, and to H within 2.45, 2.2 and 2.25, and H to O within 1.3. Against PySCF's r²SCAN with all electrons in 11 small molecules, the gradients at In, Ga and Zn were on average 10 to 12% too small with the usual potentials, and 2 to 4% with semicore ones, which free the next s and p shells. With either they were about 4% too small at O, and 3% too large at H. In four cells of amorphous InGaZnO₄, semicore potentials raised In's by 10%, Ga's by 9% and Zn's by 4%. No value here is corrected for that. In five defects' cells with the usual potentials, a cutoff of 600 eV or four k-points moved an element's in r²SCAN by under 1% on average. No larger cell was tried, and no second code has repeated a film. Against seven measured couplings of Zn, Ga and O in crystalline oxides and hydroxides, r²SCAN's median miss was 20%, which misses our bar of 15%, LAK's 20% and HSE06's 18%. r²SCAN's were 20 to 26% too small at three Ga, 43% at the one Zn, and up to 17% too large at three O. With semicore potentials, which we tried afterwards, its median miss was 18%. We found none at In or H, or in a film. Sites with no such form, which can be most of them, give no value. Two sites that lead to one form count once, and a quantity is over those that have it in all its methods. The methods share their atoms, so they can agree on a difference that is only the sample's scatter."], "members": [{"member": "In:Ga:Zn = 0:1:2, cooled at 30 K/ps", "note": "Over 10 values, with a standard error of about 2.0. In 5, the form lies over another that a wider search found at its site. In 10, the form is of a sort that in HSE06 is almost never as stable as charge +1, except in Ga-rich films with no In. In 1, the form leaves a lasting rearrangement of the film. In 2, the form is shallow in r²SCAN, and may ionise in a larger cell."}, {"member": "In:Ga:Zn = 1:3:6, cooled at 10 K/ps", "note": "Over 11 values, with a standard error of about 1.9. In 7, the form is shallow in r²SCAN, and may ionise in a larger cell. In 11, the form is of a sort that in HSE06 is almost never as stable as charge +1, except in Ga-rich films with no In. In 5, the form lies over another that a wider search found at its site.", "r²SCAN": 21.0, "LAK": 21.0}, {"member": "In:Ga:Zn = 1:1:2, cooled at 30 K/ps", "note": "Over 10 values, with a standard error of about 2.3. In 7, the form is shallow in r²SCAN, and may ionise in a larger cell. In 4, the form leaves a lasting rearrangement of the film. In 7, the form lies over another that a wider search found at its site. In 10, the form is of a sort that in HSE06 is almost never as stable as charge +1, except in Ga-rich films with no In.", "r²SCAN": 15.6, "LAK": 15.6, "HSE06": 16.1}, {"member": "In:Ga:Zn = 2:1:2, cooled at 10 K/ps", "note": "Over 7 values, with a standard error of about 1.8. In 7, the form is shallow in r²SCAN, and may ionise in a larger cell. In 3, the form leaves a lasting rearrangement of the film. In 3, the form lies over another that a wider search found at its site. In 7, the form is of a sort that in HSE06 is almost never as stable as charge +1, except in Ga-rich films with no In.", "r²SCAN": 19.6, "LAK": 19.7, "HSE06": 20.3}, {"member": "In:Ga:Zn = 3:1:2, cooled at 10 K/ps", "note": "Over 4 values, with a standard error of about 1.4. In 3, the form is shallow in r²SCAN, and may ionise in a larger cell. In 2, the form lies over another that a wider search found at its site. In 4, the form is of a sort that in HSE06 is almost never as stable as charge +1, except in Ga-rich films with no In.", "r²SCAN": 24.4, "LAK": 24.3, "HSE06": 25.1}]}, {"quantity": "the mean over a film of the size of ¹¹⁵In's C_Q at a metal with a share of the trapped electrons at charge −1 (with two electrons trapped on metals), in MHz", "methods_and_checks": ["Plane-wave PAW DFT in VASP 6.6.1, with the potentials In_d, Ga_d_GW, Zn, O and H, at 450 eV, in a periodic amorphous cell of about 72 metal atoms, made self-consistent at the one k-point (¼, ¼, ¼). Each run begins with a rough one in PBEsol, which in a charged cell gives a BRMIX warning, as it starts from neutral atoms. Every run is a single point at a structure that r²SCAN relaxed in our DFT code, in a cell that a learned potential had quenched. A defect's structure is a minimum from a search about one site. It needn't be the lowest there, nor its charge the stable one. The cell has one defect for about 100 O, and a uniform background cancels any charge. Its O are matched to the perfect film's by the least movement, which also names any vacant site, and a distance from the defect is from the nearest of that site and its H. r²SCAN and LAK are meta-GGAs, and HSE06 is a screened hybrid. A quadrupole coupling, as NMR sees it, is C_Q = eQV_zz/h, where V_zz is the largest principal value in size of the electric field gradient at the nucleus, with the atoms at rest and no spin. η is that tensor's asymmetry, from 0 to 1, and near 1 the sign of C_Q means little. Q is 2.85783 for ²H, −25.58 for ¹⁷O, 772 for ¹¹⁵In, 107 for ⁷¹Ga and 122 for ⁶⁷Zn, in mb (Pyykkö, Mol. Phys. 116, 1328, 2018), the last good to 8%. The cores are frozen, so their polarisation is left out. The atoms described are any H, any hydroxyl's O, the nearest metal to any H on metal and, where electrons are trapped, the nearby metal or pair of metals whose spheres gain most s electrons in r²SCAN. Beside an H, those must also match the metals that hold the electrons in our DFT code. If that leaves no O or no metal, the most changed one is added, which is that within 4 Å whose 1s level the defect moves most, up or down. In, Ga and Zn count as bonded to O within 2.65, 2.35 and 2.5 Å, and to H within 2.45, 2.2 and 2.25, and H to O within 1.3. Against PySCF's r²SCAN with all electrons in 11 small molecules, the gradients at In, Ga and Zn were on average 10 to 12% too small with the usual potentials, and 2 to 4% with semicore ones, which free the next s and p shells. With either they were about 4% too small at O, and 3% too large at H. In four cells of amorphous InGaZnO₄, semicore potentials raised In's by 10%, Ga's by 9% and Zn's by 4%. No value here is corrected for that. In five defects' cells with the usual potentials, a cutoff of 600 eV or four k-points moved an element's in r²SCAN by under 1% on average. No larger cell was tried, and no second code has repeated a film. Against seven measured couplings of Zn, Ga and O in crystalline oxides and hydroxides, r²SCAN's median miss was 20%, which misses our bar of 15%, LAK's 20% and HSE06's 18%. r²SCAN's were 20 to 26% too small at three Ga, 43% at the one Zn, and up to 17% too large at three O. With semicore potentials, which we tried afterwards, its median miss was 18%. We found none at In or H, or in a film. Sites with no such form, which can be most of them, give no value. Two sites that lead to one form count once, and a quantity is over those that have it in all its methods. The methods share their atoms, so they can agree on a difference that is only the sample's scatter."], "members": [{"member": "In:Ga:Zn = 1:3:6, cooled at 10 K/ps", "note": "Over 8 values, with a standard error of about 27. In 6, the form is shallow in r²SCAN, and may ionise in a larger cell. In 8, the form is of a sort that in HSE06 is almost never as stable as charge +1, except in Ga-rich films with no In. In 5, the form lies over another that a wider search found at its site. In 1, the form leaves a lasting rearrangement of the film. In 1, the form relaxes to another structure in HSE06.", "r²SCAN": 273.0, "LAK": 281.0, "HSE06": 292.0}, {"member": "In:Ga:Zn = 1:1:2, cooled at 30 K/ps", "note": "Over 23 values, with a standard error of about 21. In 23, the form is of a sort that in HSE06 is almost never as stable as charge +1, except in Ga-rich films with no In. In 11, the form is shallow in r²SCAN, and may ionise in a larger cell. In 10, the form leaves a lasting rearrangement of the film. In 10, the form lies over another that a wider search found at its site.", "r²SCAN": 296.0, "LAK": 304.0, "HSE06": 314.0}, {"member": "In:Ga:Zn = 2:1:2, cooled at 10 K/ps", "note": "Over 28 values, with a standard error of about 17. In 28, the form is of a sort that in HSE06 is almost never as stable as charge +1, except in Ga-rich films with no In. In 18, the form is shallow in r²SCAN, and may ionise in a larger cell. In 4, the form leaves a lasting rearrangement of the film. In 13, the form lies over another that a wider search found at its site. In 1, the form relaxes to another structure in HSE06.", "r²SCAN": 258.0, "LAK": 267.0, "HSE06": 276.0}, {"member": "In:Ga:Zn = 3:1:2, cooled at 10 K/ps", "note": "Over 27 values, with a standard error of about 17. In 18, the form is shallow in r²SCAN, and may ionise in a larger cell. In 18, the form lies over another that a wider search found at its site. In 27, the form is of a sort that in HSE06 is almost never as stable as charge +1, except in Ga-rich films with no In. In 3, the form leaves a lasting rearrangement of the film. In 2, the form relaxes to another structure in HSE06.", "r²SCAN": 264.0, "LAK": 273.0, "HSE06": 283.0}], "agreement": {"margin": 39.0, "all methods": {"on_each_member's_sign": {"agree": 4, "disagree": 0}, "on_each_pair's_order": {"agree": 0, "disagree": 0, "too_close_to_tell": 6}}, "LAK against r²SCAN": {"on_each_member's_sign": {"agree": 4, "disagree": 0}, "on_each_pair's_order": {"agree": 0, "disagree": 0, "too_close_to_tell": 6}, "mean_difference": 8.5, "mean_absolute_difference_as_percent_of_the_mean_size": 3.1, "mean_absolute_difference_in_changes_between_members_as_percent_of_their_mean_size": null}, "HSE06 against r²SCAN": {"on_each_member's_sign": {"agree": 4, "disagree": 0}, "on_each_pair's_order": {"agree": 0, "disagree": 0, "too_close_to_tell": 6}, "mean_difference": 18.5, "mean_absolute_difference_as_percent_of_the_mean_size": 6.8, "mean_absolute_difference_in_changes_between_members_as_percent_of_their_mean_size": null}}}, {"quantity": "the mean over a film of the size of ¹¹⁵In's C_Q at the nearest metal to an H on metal at charge +1, in MHz", "methods_and_checks": ["Plane-wave PAW DFT in VASP 6.6.1, with the potentials In_d, Ga_d_GW, Zn, O and H, at 450 eV, in a periodic amorphous cell of about 72 metal atoms, made self-consistent at the one k-point (¼, ¼, ¼). Each run begins with a rough one in PBEsol, which in a charged cell gives a BRMIX warning, as it starts from neutral atoms. Every run is a single point at a structure that r²SCAN relaxed in our DFT code, in a cell that a learned potential had quenched. A defect's structure is a minimum from a search about one site. It needn't be the lowest there, nor its charge the stable one. The cell has one defect for about 100 O, and a uniform background cancels any charge. Its O are matched to the perfect film's by the least movement, which also names any vacant site, and a distance from the defect is from the nearest of that site and its H. r²SCAN and LAK are meta-GGAs, and HSE06 is a screened hybrid. A quadrupole coupling, as NMR sees it, is C_Q = eQV_zz/h, where V_zz is the largest principal value in size of the electric field gradient at the nucleus, with the atoms at rest and no spin. η is that tensor's asymmetry, from 0 to 1, and near 1 the sign of C_Q means little. Q is 2.85783 for ²H, −25.58 for ¹⁷O, 772 for ¹¹⁵In, 107 for ⁷¹Ga and 122 for ⁶⁷Zn, in mb (Pyykkö, Mol. Phys. 116, 1328, 2018), the last good to 8%. The cores are frozen, so their polarisation is left out. The atoms described are any H, any hydroxyl's O, the nearest metal to any H on metal and, where electrons are trapped, the nearby metal or pair of metals whose spheres gain most s electrons in r²SCAN. Beside an H, those must also match the metals that hold the electrons in our DFT code. If that leaves no O or no metal, the most changed one is added, which is that within 4 Å whose 1s level the defect moves most, up or down. In, Ga and Zn count as bonded to O within 2.65, 2.35 and 2.5 Å, and to H within 2.45, 2.2 and 2.25, and H to O within 1.3. Against PySCF's r²SCAN with all electrons in 11 small molecules, the gradients at In, Ga and Zn were on average 10 to 12% too small with the usual potentials, and 2 to 4% with semicore ones, which free the next s and p shells. With either they were about 4% too small at O, and 3% too large at H. In four cells of amorphous InGaZnO₄, semicore potentials raised In's by 10%, Ga's by 9% and Zn's by 4%. No value here is corrected for that. In five defects' cells with the usual potentials, a cutoff of 600 eV or four k-points moved an element's in r²SCAN by under 1% on average. No larger cell was tried, and no second code has repeated a film. Against seven measured couplings of Zn, Ga and O in crystalline oxides and hydroxides, r²SCAN's median miss was 20%, which misses our bar of 15%, LAK's 20% and HSE06's 18%. r²SCAN's were 20 to 26% too small at three Ga, 43% at the one Zn, and up to 17% too large at three O. With semicore potentials, which we tried afterwards, its median miss was 18%. We found none at In or H, or in a film. Sites with no such form, which can be most of them, give no value. Two sites that lead to one form count once, and a quantity is over those that have it in all its methods. The methods share their atoms, so they can agree on a difference that is only the sample's scatter."], "members": [{"member": "In:Ga:Zn = 2:1:2, cooled at 10 K/ps", "note": "Over 4 values, with a standard error of about 52. In 1, the form leaves a lasting rearrangement of the film.", "r²SCAN": 321.0, "LAK": 317.0, "HSE06": 337.0}, {"member": "In:Ga:Zn = 3:1:2, cooled at 10 K/ps", "note": "Over 9 values, with a standard error of about 21. In 1, the form lies over another that a wider search found at its site. In 1, the form leaves a lasting rearrangement of the film. In 1, the form relaxes to another structure in HSE06.", "r²SCAN": 205.0, "LAK": 203.0, "HSE06": 217.0}], "agreement": {"margin": 74.0, "all methods": {"on_each_member's_sign": {"agree": 2, "disagree": 0}, "on_each_pair's_order": {"agree": 1, "disagree": 0}}, "LAK against r²SCAN": {"on_each_member's_sign": {"agree": 2, "disagree": 0}, "on_each_pair's_order": {"agree": 1, "disagree": 0}, "mean_difference": -3.0, "mean_absolute_difference_as_percent_of_the_mean_size": 1.1, "mean_absolute_difference_in_changes_between_members_as_percent_of_their_mean_size": 1.7}, "HSE06 against r²SCAN": {"on_each_member's_sign": {"agree": 2, "disagree": 0}, "on_each_pair's_order": {"agree": 1, "disagree": 0}, "mean_difference": 14.0, "mean_absolute_difference_as_percent_of_the_mean_size": 5.3, "mean_absolute_difference_in_changes_between_members_as_percent_of_their_mean_size": 3.4}}}, {"quantity": "the mean over a film of the size of ¹¹⁵In's C_Q at the nearest metal to an H on metal at charge −1 (with two electrons trapped on metals), in MHz", "methods_and_checks": ["Plane-wave PAW DFT in VASP 6.6.1, with the potentials In_d, Ga_d_GW, Zn, O and H, at 450 eV, in a periodic amorphous cell of about 72 metal atoms, made self-consistent at the one k-point (¼, ¼, ¼). Each run begins with a rough one in PBEsol, which in a charged cell gives a BRMIX warning, as it starts from neutral atoms. Every run is a single point at a structure that r²SCAN relaxed in our DFT code, in a cell that a learned potential had quenched. A defect's structure is a minimum from a search about one site. It needn't be the lowest there, nor its charge the stable one. The cell has one defect for about 100 O, and a uniform background cancels any charge. Its O are matched to the perfect film's by the least movement, which also names any vacant site, and a distance from the defect is from the nearest of that site and its H. r²SCAN and LAK are meta-GGAs, and HSE06 is a screened hybrid. A quadrupole coupling, as NMR sees it, is C_Q = eQV_zz/h, where V_zz is the largest principal value in size of the electric field gradient at the nucleus, with the atoms at rest and no spin. η is that tensor's asymmetry, from 0 to 1, and near 1 the sign of C_Q means little. Q is 2.85783 for ²H, −25.58 for ¹⁷O, 772 for ¹¹⁵In, 107 for ⁷¹Ga and 122 for ⁶⁷Zn, in mb (Pyykkö, Mol. Phys. 116, 1328, 2018), the last good to 8%. The cores are frozen, so their polarisation is left out. The atoms described are any H, any hydroxyl's O, the nearest metal to any H on metal and, where electrons are trapped, the nearby metal or pair of metals whose spheres gain most s electrons in r²SCAN. Beside an H, those must also match the metals that hold the electrons in our DFT code. If that leaves no O or no metal, the most changed one is added, which is that within 4 Å whose 1s level the defect moves most, up or down. In, Ga and Zn count as bonded to O within 2.65, 2.35 and 2.5 Å, and to H within 2.45, 2.2 and 2.25, and H to O within 1.3. Against PySCF's r²SCAN with all electrons in 11 small molecules, the gradients at In, Ga and Zn were on average 10 to 12% too small with the usual potentials, and 2 to 4% with semicore ones, which free the next s and p shells. With either they were about 4% too small at O, and 3% too large at H. In four cells of amorphous InGaZnO₄, semicore potentials raised In's by 10%, Ga's by 9% and Zn's by 4%. No value here is corrected for that. In five defects' cells with the usual potentials, a cutoff of 600 eV or four k-points moved an element's in r²SCAN by under 1% on average. No larger cell was tried, and no second code has repeated a film. Against seven measured couplings of Zn, Ga and O in crystalline oxides and hydroxides, r²SCAN's median miss was 20%, which misses our bar of 15%, LAK's 20% and HSE06's 18%. r²SCAN's were 20 to 26% too small at three Ga, 43% at the one Zn, and up to 17% too large at three O. With semicore potentials, which we tried afterwards, its median miss was 18%. We found none at In or H, or in a film. Sites with no such form, which can be most of them, give no value. Two sites that lead to one form count once, and a quantity is over those that have it in all its methods. The methods share their atoms, so they can agree on a difference that is only the sample's scatter."], "members": [{"member": "In:Ga:Zn = 2:1:2, cooled at 10 K/ps", "note": "Over 10 values, with a standard error of about 35. In 10, the form is of a sort that in HSE06 is almost never as stable as charge +1, except in Ga-rich films with no In. In 8, the form is shallow in r²SCAN, and may ionise in a larger cell. In 2, the form leaves a lasting rearrangement of the film. In 6, the form lies over another that a wider search found at its site. In 1, the form relaxes to another structure in HSE06.", "r²SCAN": 274.0, "LAK": 272.0, "HSE06": 287.0}, {"member": "In:Ga:Zn = 3:1:2, cooled at 10 K/ps", "note": "Over 8 values, with a standard error of about 29. In 8, the form is of a sort that in HSE06 is almost never as stable as charge +1, except in Ga-rich films with no In. In 6, the form is shallow in r²SCAN, and may ionise in a larger cell. In 5, the form lies over another that a wider search found at its site. In 2, the form leaves a lasting rearrangement of the film. In 2, the form relaxes to another structure in HSE06."}]}]}